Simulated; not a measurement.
{"material": "MoN on AlN(10-10)", "family": "contacts to nitride semiconductors", "design": {"semiconductor": "AlN", "face": "(10-10)", "contact": "MoN"}, "name": "MoN on AlN(10-10)", "semiconductor": "AlN", "semiconductor_face": "(10-10)", "contact": "MoN", "contact_structure": "rock salt", "contact_space_group": "Fm-3m", "spin": "none, so any magnetic order is left out", "terminating_element": null, "segregated_element": null, "method": "Periodic cells of alternating semiconductor and contact, each with two interfaces and its own orientation of the contact, which takes the strain. The learned potential PET-MAD chose each cell's endings and arrangement. Our DFT code then relaxed all but the semiconductor's middle in r²SCAN (PAW, 480 eV). A barrier joins r²SCAN's Fermi level to the bulk's HSE06 band edges through the electrostatic potential in that middle, with spin–orbit coupling in the valence edge. It and the interface energy are means of the cell's two interfaces. The interface energy is against the bulk semiconductor and a bulk supercell of the strained contact that is free to distort, at the chemical potentials given, which are in the middle of any range that is left free, and against the pure element for any added atoms. That supercell has the area in which the cell was searched, and is at least 8 Å thick. The interface energy with no reservoir has each cell at the potentials that favour it least, of those that the two crystals allow. A relaxation has settled once its forces are under 0.12 eV/Å and the next step promises under 0.03 eV, or once they are under 0.35 eV/Å and two steps have gained under 0.03 eV.", "check_against_measurements": {"summary": "This method failed its comparison with measurements on such contacts. Against published electron barriers of 13 contacts on GaN and AlN, it was 1.16 eV off (root mean square), though studies of n-type and p-type layers differ by more than that among themselves. Within one study, the difference between two contacts was 1.00 eV off, which is worse than the 0.42 eV of predicting none. AlGaN₂, BN, most compounds and interface energies are unchecked. That comparison came before the search was made to favour stoichiometric faces, and a rerun of most of its cases was still worse than predicting none. The calculated gaps of GaN and AlN are 3.15 and 5.61 eV, against a measured 3.43 (Liu et al., MRS Proceedings) and 6.02 (Physical Review B 82, 075208, 2010). So these values are this method's, and aren't known to be a real contact's.", "properties": {}}, "notes": ["with one cell, the barrier is that of the arrangement found, and another search could give a different one", "every interface is clean and at 0 K; the search lets the outer 3 to 4 Å of each crystal mix, which for a reactive metal can take up most or all of the contact, as that may be only 11 Å thick", "the search is short and can miss the lowest arrangement, and the barriers have no image lowering or band bending", "the k-mesh is shifted to leave out the zone's centre, so states at a band's very edge aren't sampled; a negative barrier means that the Fermi level lies in the band, and its size is rough", "VASP supplied the band edges' small steps from the k-mesh to the true extrema, and the spin–orbit shift"], "electron_barrier_eV": 3.21, "hole_barrier_eV": 2.39, "hse06_band_gap_eV": 5.61, "interface_energy_J_per_m2": 1.37, "interface_energy_with_no_reservoir_J_per_m2": 1.44, "values_are": "means over the cells", "cells_without_a_result": 0, "barrier_standard_error_eV": 0.27, "barrier_standard_error_is": "from the 0.27 eV by which such a contact's cells usually scatter", "chemical_potentials_against_the_elements_eV": {"Al": -3.18, "N": -0.08, "Mo": -0.08}, "cells": [{"contact_face": "(111)", "contact_strains_percent": [1.6, -6.1], "area_angstrom2": 30.9, "formula": "Al36Mo21N60", "electron_barrier_eV": 3.21, "hole_barrier_eV": 2.39, "interface_energy_J_per_m2": 1.37, "rough_electron_barriers_at_the_semiconductors_upper_and_lower_faces_from_the_field_in_its_middle_eV": [3.16, 3.27], "k_mesh": [6, 6, 1], "largest_force_eV_per_angstrom": 0.059, "relaxation_settled": true, "thickest_mixed_layer_angstrom": 0.0, "contact_atoms": 45, "contact_atoms_over_3.6_angstrom_from_the_semiconductors": 32, "structure_from_the_learned_potential": {"lattice_angstrom": [[3.106, 4.974, 0.0], [-3.106, 4.974, 0.0], [-2.747, 0.128, 40.105]], "species": ["N", "N", "N", "N", "Mo", "Mo", "Mo", "Mo", "N", "N", "N", "N", "Mo", "Al", "N", "Al", "N", "N", "Al", "N", "Al", "Al", "N", "Al", "N", "N", "N", "Al", "Al", "Al", "N", "Al", "N", "Al", "N", "Al", "N", "Al", "N", "Al", "N", "Al", "N", "Al", "N", "Al", "N", "Al", "N", "Al", "N", "Al", "N", "Al", "N", "Al", "N", "Al", "N", "Al", "N", "Al", "N", "Al", "N", "Al", "N", "Al", "N", "Al", "Al", "N", "N", "N", "N", "Al", "Al", "Al", "Al", "N", "N", "N", "N", "Al", "Al", "Mo", "N", "N", "N", "N", "Mo", "Mo", "Mo", "N", "N", "N", "N", "Mo", "Mo", "Mo", "Mo", "N", "N", "N", "N", "Mo", "Mo", "Mo", "Mo", "N", "N", "N", "N", "Mo", "Mo", "Mo", "Mo"], "cartesian_positions_angstrom": [[-1.548, 5.783, -16.142], [1.529, 5.786, -16.234], [-0.01, 3.305, -16.07], [-0.022, 8.26, -16.256], [0.012, 6.464, -14.861], [1.466, 4.255, -14.69], [-1.467, 4.26, -14.626], [3.087, 6.503, -14.67], [1.533, 2.421, -13.758], [1.566, 7.395, -13.727], [3.106, 5.026, -13.251], [0.007, 4.971, -13.351], [-0.014, 8.092, -12.849], [0.002, 4.798, -11.354], [0.0, 2.976, -11.086], [3.104, 5.327, -11.239], [-0.001, 8.227, -10.974], [1.477, 5.592, -10.401], [-1.53, 2.509, -10.237], [-1.479, 5.589, -10.402], [-1.577, 7.481, -10.236], [1.538, 4.979, -8.549], [-1.559, 3.088, -8.47], [-1.54, 4.979, -8.55], [1.558, 3.088, -8.469], [-0.0, 0.6, -7.668], [-0.001, 5.574, -7.64], [-0.0, 7.473, -7.591], [-0.0, 2.5, -7.601], [0.0, 4.986, -5.831], [-0.0, 3.086, -5.82], [0.0, 0.017, -5.84], [0.0, 8.066, -5.816], [-1.553, 2.501, -4.931], [1.553, 5.576, -4.931], [1.553, 2.501, -4.931], [-1.553, 5.576, -4.931], [1.553, 4.988, -3.138], [1.553, 3.089, -3.138], [-1.553, 4.988, -3.138], [-1.553, 3.089, -3.138], [0.0, 2.501, -2.242], [0.0, 0.602, -2.242], [0.0, 7.475, -2.242], [0.0, 5.576, -2.242], [0.0, 0.014, -0.448], [0.0, 8.062, -0.448], [0.0, 4.988, -0.448], [0.0, 3.089, -0.448], [1.553, 2.501, 0.448], [-1.553, 5.576, 0.448], [-1.553, 2.501, 0.448], [1.553, 5.576, 0.448], [-1.553, 4.988, 2.242], [-1.553, 3.089, 2.242], [1.553, 4.988, 2.242], [1.553, 3.089, 2.242], [0.0, 7.475, 3.138], [0.0, 5.576, 3.138], [0.0, 2.501, 3.138], [0.0, 0.602, 3.138], [0.0, 4.988, 4.931], [0.0, 3.089, 4.931], [0.0, 0.014, 4.931], [0.0, 8.062, 4.931], [-1.553, 2.498, 5.835], [1.553, 5.574, 5.827], [1.553, 2.509, 5.839], [-1.553, 5.582, 5.812], [-1.552, 4.976, 7.576], [1.554, 4.996, 7.613], [-1.552, 3.078, 7.649], [1.554, 3.101, 7.658], [-0.024, 5.58, 8.472], [0.025, 0.606, 8.472], [-0.006, 7.472, 8.561], [0.009, 2.498, 8.561], [-0.047, 4.978, 10.219], [-3.057, 4.979, 10.22], [0.054, 8.039, 10.398], [-0.05, 3.065, 10.396], [1.554, 5.322, 11.039], [-1.552, 5.547, 11.155], [1.556, 7.236, 11.281], [1.554, 3.329, 11.376], [-1.547, 5.765, 12.987], [1.557, 7.485, 13.174], [1.557, 2.685, 13.211], [0.01, 4.986, 13.595], [0.002, 9.965, 13.6], [0.179, 8.186, 14.525], [-0.179, 3.214, 14.535], [1.554, 5.925, 14.556], [1.555, 4.075, 15.876], [0.003, 1.611, 15.98], [-1.548, 4.08, 15.947], [-0.001, 6.58, 15.963], [1.556, 5.789, 17.23], [0.02, 8.241, 17.217], [-0.026, 3.261, 17.236], [-1.56, 5.755, 17.184], [-0.013, 1.654, 18.67], [-1.573, 4.125, 18.533], [1.49, 4.084, 18.489], [-0.123, 6.558, 18.577], [0.393, 5.003, 20.005], [-1.351, 7.6, 20.03], [1.422, 7.478, 19.896], [0.037, 9.819, 19.875], [1.787, 5.819, 21.328], [0.181, 8.294, 21.414], [-0.107, 3.268, 21.092], [-1.528, 5.721, 21.073], [-1.274, 4.226, 22.596], [0.307, 1.758, 22.508], [0.397, 6.696, 22.732], [1.933, 4.213, 22.715]]}, "structure_relaxed_in_r2scan": {"lattice_angstrom": [[3.106, 4.974, 0.0], [-3.106, 4.974, 0.0], [-2.743, 0.232, 40.161]], "species": ["N", "N", "N", "N", "Mo", "Mo", "Mo", "Mo", "N", "N", "N", "N", "Mo", "Al", "N", "Al", "N", "N", "Al", "N", "Al", "Al", "N", "Al", "N", "N", "N", "Al", "Al", "Al", "N", "Al", "N", "Al", "N", "Al", "N", "Al", "N", "Al", "N", "Al", "N", "Al", "N", "Al", "N", "Al", "N", "Al", "N", "Al", "N", "Al", "N", "Al", "N", "Al", "N", "Al", "N", "Al", "N", "Al", "N", "Al", "N", "Al", "N", "Al", "Al", "N", "N", "N", "N", "Al", "Al", "Al", "Al", "N", "N", "N", "N", "Al", "Al", "Mo", "N", "N", "N", "N", "Mo", "Mo", "Mo", "N", "N", "N", "N", "Mo", "Mo", "Mo", "Mo", "N", "N", "N", "N", "Mo", "Mo", "Mo", "Mo", "N", "N", "N", "N", "Mo", "Mo", "Mo", "Mo"], "cartesian_positions_angstrom": [[-1.582, 5.749, -16.185], [1.503, 5.764, -16.309], [-0.01, 3.319, -16.092], [-0.074, 8.209, -16.393], [-0.003, 6.479, -14.915], [1.444, 4.305, -14.695], [-1.477, 4.321, -14.602], [3.104, 6.487, -14.644], [1.513, 2.437, -13.776], [1.573, 7.416, -13.77], [3.101, 5.037, -13.152], [0.004, 5.023, -13.35], [-0.019, 8.04, -12.896], [0.005, 4.819, -11.339], [0.006, 3.013, -11.071], [3.109, 5.269, -11.209], [0.005, 8.222, -10.991], [1.486, 5.602, -10.382], [-1.524, 2.516, -10.249], [-1.478, 5.602, -10.384], [-1.573, 7.488, -10.246], [1.54, 4.986, -8.552], [-1.557, 3.095, -8.467], [-1.535, 4.986, -8.553], [1.562, 3.096, -8.466], [0.002, 0.606, -7.661], [0.002, 5.578, -7.632], [0.003, 7.478, -7.595], [0.002, 2.506, -7.606], [0.0, 4.986, -5.834], [0.0, 3.087, -5.817], [0.0, 0.018, -5.844], [0.0, 8.068, -5.812], [-1.553, 2.501, -4.931], [1.553, 5.576, -4.931], [1.553, 2.501, -4.931], [-1.553, 5.576, -4.931], [1.553, 4.988, -3.138], [1.553, 3.089, -3.138], [-1.553, 4.988, -3.138], [-1.553, 3.089, -3.138], [0.0, 2.501, -2.242], [0.0, 0.602, -2.242], [0.0, 7.475, -2.242], [0.0, 5.576, -2.242], [0.0, 0.014, -0.448], [0.0, 8.062, -0.448], [0.0, 4.988, -0.448], [0.0, 3.089, -0.448], [1.553, 2.501, 0.448], [-1.553, 5.576, 0.448], [-1.553, 2.501, 0.448], [1.553, 5.576, 0.448], [-1.553, 4.988, 2.242], [-1.553, 3.089, 2.242], [1.553, 4.988, 2.242], [1.553, 3.089, 2.242], [0.0, 7.475, 3.138], [0.0, 5.576, 3.138], [0.0, 2.501, 3.138], [0.0, 0.602, 3.138], [0.0, 4.988, 4.931], [0.0, 3.089, 4.931], [0.0, 0.014, 4.931], [0.0, 8.062, 4.931], [-1.552, 2.495, 5.838], [1.553, 5.571, 5.826], [1.554, 2.506, 5.842], [-1.552, 5.579, 5.81], [-1.549, 4.97, 7.58], [1.557, 4.992, 7.619], [-1.549, 3.071, 7.644], [1.558, 3.096, 7.651], [-0.022, 5.573, 8.472], [0.03, 0.6, 8.471], [-0.005, 7.465, 8.564], [0.014, 2.492, 8.563], [-0.048, 4.964, 10.228], [-3.044, 4.964, 10.227], [0.059, 8.028, 10.385], [-0.042, 3.055, 10.385], [1.561, 5.31, 11.028], [-1.547, 5.535, 11.155], [1.562, 7.218, 11.26], [1.562, 3.319, 11.375], [-1.538, 5.732, 12.99], [1.571, 7.468, 13.14], [1.571, 2.661, 13.167], [0.03, 4.951, 13.572], [0.002, 9.936, 13.59], [0.173, 8.138, 14.496], [-0.141, 3.165, 14.499], [1.555, 5.933, 14.557], [1.564, 4.072, 15.942], [0.046, 1.605, 15.954], [-1.52, 4.049, 15.91], [-0.01, 6.583, 15.957], [1.569, 5.791, 17.242], [0.016, 8.238, 17.209], [-0.018, 3.238, 17.224], [-1.553, 5.724, 17.114], [-0.147, 1.669, 18.633], [-1.632, 4.147, 18.49], [1.461, 4.089, 18.534], [-0.243, 6.581, 18.594], [0.382, 5.06, 20.009], [-1.357, 7.662, 20.079], [1.383, 7.528, 19.872], [0.023, 9.84, 19.871], [1.723, 5.868, 21.357], [0.147, 8.357, 21.426], [-0.17, 3.319, 21.053], [-1.587, 5.753, 21.07], [-1.293, 4.314, 22.605], [0.247, 1.826, 22.484], [0.372, 6.795, 22.791], [1.919, 4.274, 22.768]]}}], "notes_on_the_results": {"notes": ["at this strain the contact's ideal crystal is unstable, and distorts in the cell as it does in the bulk; the interface energy is rough, since a thin film needn't distort just as that bulk does, and each 0.03 eV an atom between them is worth about 0.4 J/m², or 26% of the interface energy", "the search could add or remove atoms at the chemical potentials given, as if from a reservoir, and the interface energy includes what that gained; had the two crystals been their only source, with pure elements left over, the same cells would give 1.44 J/m², or less if those elements reacted in turn", "the learned potential has this contact's own cell up to 44% from r²SCAN's, so its choice of cells is less sure"]}, "run_times": ["structure search with the learned potential PET-MAD, 2 runs (117 to 215 atoms): 610 to 956 s each on 16 vCPUs (AMD EPYC).", "r²SCAN relaxation in our DFT code (117 atoms): 272 s on 16 vCPUs (AMD EPYC).", "r²SCAN single point in our DFT code (117 atoms): 370 s on 16 vCPUs (AMD EPYC).", "relaxation of the strained bulk contact with the learned potential PET-MAD (2 atoms): 18 s on 4 vCPUs (Intel Xeon).", "relaxations of a shaken bulk supercell with the learned potential PET-MAD (32 atoms): 32 s on 16 vCPUs (Intel Xeon).", "r²SCAN relaxation of a bulk supercell of the contact in our DFT code (32 atoms): 23 s on 16 vCPUs (AMD EPYC).", "r²SCAN single point of a bulk supercell of the contact in our DFT code, 2 runs (32 atoms): 25 to 26 s each on 16 vCPUs (AMD EPYC).", "r²SCAN single points of the bulk references in our DFT code (2 atoms): 6 s on 16 vCPUs (AMD EPYC)."]}